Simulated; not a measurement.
{"formula": "Sr3In2O6", "space_group": "I4/mmm", "property": "spin–orbit splittings at the band edges", "method": {"name": "r²SCAN with spin–orbit coupling", "program": "dft", "known_error": "In our tests on 11 semiconductors with no atom heavier than tellurium, r²SCAN's split-off energies were typically 5% under the measured ones (in Carrier and Wei, arXiv:cond-mat/0403409), while its gaps are usually too narrow, and its spin splittings have had only one test against measurement (Sakano et al., arXiv:1205.3005)."}, "notes": ["The bands, and so the gap, were made self-consistent with spin–orbit coupling, with no atom moved.", "The crystal has an inversion, which with time reversal keeps every level twofold, so no band's spins are split.", "Coordinates of k are in the reciprocal axes of the conventional cell.", "The remaining notes are on the crystal's structure and ground state.", "The gap of an oxide of Zn, Cd, In or tetravalent Sn in r²SCAN is often half the real one."], "structure": {"cell": {"a": 4.12, "c": 20.378}, "sites": [["Sr", "2a", 0, 0, 0], ["Sr", "4e", 0, 0, 0.1828], ["In", "4e", 0, 0, 0.3997], ["O", "4e", 0, 0, 0.2984], ["O", "8g", 0, 0.5, 0.0806]], "relaxed_in": "r²SCAN", "starting_structure": "a calculated one from the Open Quantum Materials Database"}, "values": {"r²SCAN_gap_without_the_coupling_eV": 1.45, "r²SCAN_gap_with_the_coupling_eV": 1.45, "valence_top_at": "near k = (0.5, 0.5, 0.08)", "conduction_bottom_at": "Γ", "valence_spin_splitting_meV": 0, "valence_spin_splitting_coefficient_α_eV_Å": 0, "conduction_spin_splitting_meV": 0, "conduction_spin_splitting_coefficient_α_eV_Å": 0}, "ground_state": {"method": "r²SCAN", "program": "dft", "energy_above_hull_meV_per_atom": 81, "magnetic_order": "none"}, "notes_on_the_results": {"notes": ["Without the coupling, neither edge is a threefold level that lies clear of the other bands, so no split-off energy is given."]}, "run_times": {"this_property": ["r²SCAN+SOC single point with band energies (11 atoms, 64 k-points, with a search for the band edges over many further k-points): 12 s on 16 vCPUs (AMD EPYC)."]}}